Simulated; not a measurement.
{"formula": "La2Pt3AuAs4", "space_group": "P-4m2", "property": "optical response and colour of a metal", "method": {"name": "r²SCAN", "program": "dft", "known_error": "In our tests on 21 metals, its reflectance near 633 nm missed the measured one by 4 percentage points in the median, but by 19 to 28 in copper, TiN and AuAl₂, and in an earlier test by 38 in VN."}, "notes": ["The spectrum is that of independent particles, without local fields or spin–orbit coupling. The free electrons' damping isn't calculated, but taken as 0.1 eV. The transitions between bands are smeared by 0.1 eV, and their lifetimes, which would smooth peaks and dips, are left out.", "A reflectance is a flat surface's at normal incidence, and the colour is that of its mirror reflection in daylight. They and ε are means over polarisations. The film is free-standing and has that mean ε, and the sunlight is AM1.5G. The sphere is far smaller than the wavelength, and a value for a range is a mean over photon energy. The dip is the lowest clear local minimum from 390 to 750 nm, and its place is only rough.", "r²SCAN misplaces the f levels of La, so the transitions from or to them are unreliable.", "The lowest plasmon is taken as the first energy at which ε₁ rises through zero with an ε₂ under 2, or under 5 if that zero is sharp. The strongest peak of energy loss can lie far higher. Over 8 eV ε₁ often grazes zero, so the plasmon can be many eV wide, and another zero could have counted. Its energy hasn't been tested against measurement."], "values": {"unscreened_plasma_energy_of_free_electrons_eV": 3.55, "least_unscreened_plasma_energy_over_polarisations_eV": 2.29, "polarisation_of_plasmon_and_onset": "across c", "lowest_plasmon_eV": 13.36, "interband_onset_eV": null, "reflectance_percent": {"450 nm": 48, "550 nm": 47, "633 nm": 43, "650 nm": 43}, "permittivity_at_633_nm": {"ε1": 5.2, "ε2": 14}, "dip_in_reflectance": {"wavelength_nm": 650, "reflectance_percent": 43}, "interband_ε2": {"0.5 eV": 44, "0.75 eV": 40, "1 eV": 32, "1.25 eV": 24, "1.5 eV": 18, "2 eV": 15, "3 eV": 13, "5 eV": 8.3}, "colour_CIELAB": {"L*": 74, "a*": -3, "b*": -1, "C*": 3}, "sunlight_absorbed_by_an_opaque_piece_percent": 46, "daylight_through_a_10_nm_film_percent": 27, "width_of_hyperbolic_range_eV": 0.0, "absorption_of_a_small_sphere_in_water_um2_per_um3": {"400 to 700 nm": 15, "700 to 1350 nm": 7.0}, "mean_interband_ε2_from_800_to_2500_nm": 31}, "structure": {"cell": {"a": 4.551, "c": 9.765}, "sites": [["La", "2g", 0, 0.5, 0.2517], ["Pt", "1a", 0, 0, 0], ["Pt", "2g", 0, 0.5, 0.6118], ["Au", "1b", 0.5, 0.5, 0], ["As", "1c", 0.5, 0.5, 0.5], ["As", "1d", 0, 0, 0.5], ["As", "2g", 0, 0.5, 0.8657]], "relaxed_in": "r²SCAN", "starting_structure": "a calculated one from the Alexandria database"}, "ground_state": {"method": "r²SCAN", "program": "dft", "energy_above_hull_meV_per_atom": 109, "magnetic_order": "none"}, "notes_on_the_results": {"notes": ["The free electrons' plasma energy is 3.55 eV (4.0 across c and 2.3 along c). The plasmon is given for light polarised across c, where the crystal conducts best. That polarisation's ε₁ first rises through zero at 1.67 eV, but with an ε₂ of 16 that is too damped to count as a plasmon. The lowest zero that is sharp, or has little loss, is the plasmon at 13.36 eV.", "Up to 8 eV, the mean ε₂ of the transitions between bands has a local peak of 17 at 2.4 eV. For light polarised across c, the ε₂ of the transitions between bands is already over 1 at 0.3 eV, the lowest energy that is looked at, so no onset is given. A clear window, in which it stays under 1 just above the plasmon, is looked for only where the plasmon lies under 5 eV.", "At 633 nm, depending on the polarisation, it reflects 45% across c and 41% along c, a contrast of 4 points.", "The absorption of a small sphere of it in water has no strong, clear peak between 0.5 and 5 eV, but rises to 51 μm² per μm³ by 5 eV. The sphere's plasmon needs ε₁ near −3.5 and a small ε₂.", "From 0.41 eV to 1.19 eV, ε₁ is negative for one polarisation and positive for another, and that is the widest of several such stretches. But to count as hyperbolic it has to be larger in size than ε₂ in both, and no such range is 0.05 eV wide. Within that stretch it comes nearest at 0.58 eV, where ε is −33 + 55i across c and 18 + 30i along c."]}, "run_times": {"this_property": ["r²SCAN single point with independent-particle optics (10 atoms, 294 k-points, 147-point k-mesh for the optics, 176 bands, k·p interpolation between the k-points): 1.8 min on 4 vCPUs (Intel Xeon)."]}}